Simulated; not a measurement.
{"formula": "YNb6Cl18", "space_group": "R-3", "property": "electric field gradients and quadrupole couplings", "method": {"name": "r²SCAN+rVV10", "program": "dft", "known_error": "In our tests on 74 crystals, none a known magnet or with a U, 83 quadrupole couplings lay typically 10% from the measured ones, but small ones can be far off, and in four salts with nearly degenerate d orbitals Fe's Mössbauer splittings were mostly 1.6 to 3 times too large."}, "notes": ["The gradients are for atoms at rest. Vzz is the tensor's principal value of largest size. A coupling is the size of eQVzz/h, for the isotope's tabulated quadrupole moment Q (Stone, IAEA, INDC(NDS)-0833, 2021). A site's number counts its element's sites in the structure's order.", "The gradients are those of the magnetic state, whose order, uneven filling of the orbitals or slight distortion can give a site a gradient or an asymmetry that the structure's symmetry forbids. Where it makes a site's atoms differ, the largest is given. An NQR line leaves out the hyperfine field of that order, which would split it.", "The remaining notes are on the crystal's structure and ground state.", "r²SCAN+rVV10 can choose the wrong magnetic order, or give one to a crystal that really has none."], "caution": "The crystal's structure or ground state is in some doubt; see the notes after the results.", "values": {"sites": {"Y": {"Vzz_1e21_V_per_m2": -0.68, "asymmetry": 0.0}, "Nb": {"Vzz_1e21_V_per_m2": -7.06, "asymmetry": 0.01, "isotope": "93Nb", "quadrupole_coupling_size_MHz": 54.6, "highest_NQR_line_MHz": 9.11}, "Cl1": {"Vzz_1e21_V_per_m2": 10.7, "asymmetry": 0.31, "Vzz_axis": "towards a neighbouring Nb", "isotope": "35Cl", "quadrupole_coupling_size_MHz": 21.2, "highest_NQR_line_MHz": 10.7}, "Cl2": {"Vzz_1e21_V_per_m2": -7.54, "asymmetry": 0.44, "Vzz_axis": "at 90° to its shortest bond (to Nb)", "isotope": "35Cl", "quadrupole_coupling_size_MHz": 14.9, "highest_NQR_line_MHz": 7.68}, "Cl3": {"Vzz_1e21_V_per_m2": -7.55, "asymmetry": 0.47, "Vzz_axis": "at 89° to its shortest bond (to Nb)", "isotope": "35Cl", "quadrupole_coupling_size_MHz": 14.9, "highest_NQR_line_MHz": 7.72}}}, "structure": {"cell": {"a": 9.245, "c": 25.33}, "sites": [["Y", "3a", 0, 0, 0], ["Nb", "18f", 0.0403, 0.2009, 0.5476], ["Cl", "18f", 0.0352, 0.2498, 0.9402], ["Cl", "18f", 0.0464, 0.2327, 0.3898], ["Cl", "18f", 0.056, 0.2469, 0.1673]], "relaxed_in": "r²SCAN+rVV10", "starting_structure": "a guess, made by putting other elements into another crystal's structure, and relaxing or resizing it with learned potentials"}, "ground_state": {"method": "r²SCAN+rVV10", "program": "dft", "energy_above_hull_meV_per_atom": 2, "magnetic_order": "ferromagnetic", "kind_of_order_is_decided_in_this_method": false}, "notes_on_the_results": {"notes": ["By Löwdin's projections, Cl1's p orbital along the axis of Vzz holds 1.72 electrons, and the two across it 1.89 each on average; Cl2's p orbital along the axis of Vzz holds 1.84 electrons, and the two across it 1.71 each on average; Cl3's p orbital along the axis of Vzz holds 1.84 electrons, and the two across it 1.72 each on average. These counts move charge from anions to cations, so they compare only between sites with like neighbours, and to about 0.03 electron. In our tests an imbalance of under 0.2 electron followed the gradient poorly.", "The remaining notes are on the crystal's structure and ground state.", "In r²SCAN+rVV10, a gap as narrow as this crystal's is often half the real one, or less."]}, "run_times": {"this_property": ["r²SCAN+rVV10 single point with electric field gradients (25 atoms, 4×4×4 k-mesh, spin-polarised): 82 s on 16 vCPUs (Intel Xeon).", "r²SCAN+rVV10 single point (25 atoms, 4×4×4 k-mesh, spin-polarised): 83 s on 16 vCPUs (Intel Xeon).", "Together these used 44 vCPU-minutes."]}}